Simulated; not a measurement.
{"subject": "AlSb with Zn on 6.25% of the Al sites (1.1×10²¹ cm⁻³)", "series": ["Dopants on 6.25% of the Al sites of AlSb (1.1×10²¹ cm⁻³)", "Zn on Al in AlSb"], "host": {"name": "AlSb", "space_group": "F-43m", "conventional_vectors_ang": {"a": [6.158, 0.0, 0.0], "b": [0.0, 0.0, 6.158], "c": [0.0, -6.158, 0.0]}, "about": "Its lattice was relaxed beforehand in our DFT code, with r²SCAN+rVV10.", "conduction_edge_at": "0.88 of the way from Γ to X", "valence_edge_at": "Γ"}, "cell": {"about": "One neutral dopant in a periodic cell with the undoped lattice, so the dopants form an ordered array, all of them substitutional, with no pairs, clusters or compensating defects. It doesn't show whether so much can be dissolved, or how much of it would be active in a real sample. In particular, one neutral dopant can't form a negative DX centre by taking another's electron.", "formula": "Al15Sb16Zn", "nearest_dopants_apart_ang": 10.7, "vectors_ang": [[-6.158, 6.158, 6.158], [6.158, -6.158, 6.158], [6.158, 6.158, -6.158]]}, "structure": {"method": "r²SCAN in VASP 6.6.1 (our patched build), on a k-mesh of 3×3×3, through Γ, with our own optimiser. PBEsol first relaxed 6 starts with no symmetry in a cell of 64 atoms: the dopant on its site, with its neighbours moved out or in, with a bond broken in either of two ways, and shaken. r²SCAN then relaxed the lowest few there, each with the symmetry that it nearly had, and the best once more with no symmetry and a bond stretched. The lowest, and up to three others that might be lower at this concentration, were then relaxed in this cell. A form with less symmetry is taken only if it's lower by about 0.03 eV. In r²SCAN, a dopant whose valence differs from the replaced atom's began with a moment, and unless one is given lost it, or was lower without it. A hybrid's own relaxation, which wasn't run, might trap a carrier that this leaves free.", "site": "Al site, beside 4 Sb", "point_group": "-43m", "keeps_the_site's_symmetry": true, "dopant's_move_ang": 0.0, "bonds_ang": ["Sb 2.628", "Sb 2.628", "Sb 2.628", "Sb 2.628"], "the_replaced_atom's_bonds_ang": ["Sb 2.667", "Sb 2.667", "Sb 2.667", "Sb 2.667"], "atoms_near_the_dopant_ang": ["Zn 0.000 0.000 0.000", "Sb 1.517 -1.517 -1.517", "Sb -1.517 -1.517 1.517", "Sb -1.517 1.517 -1.517", "Sb 1.517 1.517 1.517"]}, "lattice_strain": {"method": "r²SCAN in VASP 6.6.1 (our patched build): the doped cell's stress, less the undoped cell's and corrected for the plane waves' cutoff and the forces left on its atoms, over the host's stiffness. This is the strain that would free the cell, to first order, averaged over the dopant's orientations. It includes the free carriers' own effect. The bands below are at the undoped lattice, and the gap's further change is the undoped host's under this strain, in r²SCAN.", "known_error": "Against measured lattices, for 17 dopants in Si, Ge, diamond, GaAs, GaSb and two oxides, the median error in the strain over the dopants' density was 0.25 Å³, or 9%, with every sign right, which passed our check. In those oxides, Nb's in SrTiO₃ was 1% too large, and Sn's in In₂O₃ 37% too small. It has no layered host.", "mean_linear_strain_percent": -0.125, "linear_strain_over_the_dopants'_density_ang3": -1.17, "gap's_further_change_eV": -0.005}, "bands": {"method": "Each method is a self-consistent run in VASP 6.6.1 (our patched build) on the structure above, with a Gaussian smearing of 0.08 eV and no spin–orbit coupling. Our own script unfolds its orbitals by projecting them on the host's Bloch states. A doped cell's band edge is where most of the weight of the host's edge state has gone, so the dopant's own states may lie in the gap beyond it. Where the dopant splits degenerate states, an edge or valley is the mean of those that fold onto one k-point of the cell. Changes are from the same cell with no dopant, and an edge's own shift is against the mean potential at the cores of the host's atoms beyond the dopant's neighbours. A share on an atom is that of the weight within all the atoms' spheres. Carriers count as free where over half of their orbital (or 35%, if that gives a whole number of them) lies on the host's few states nearest the edge, or nearly all on its nearest dozen, and the edge itself holds some. Two filled orbitals that share one such state evenly count as one. The plane waves reach 430 eV, with the PAW files Al_GW, Sb_GW and Zn_GW. The undoped host's Fermi surface for that many carriers comes from fine k-meshes of its primitive cell, in the same method, at 0 K, and gives the rigid bands' values. The unfolded band's shift and slope at 4 pairs of k-points then give the values with the dopant, and those with the same carriers in a uniform background in its place. Those points lie away from the array's Bragg planes, on HSE06's surface for the nearest of 0.5, 1, 2 or 3 carriers in the cell. An ordered array also slows an orbital just by mixing in the host's states that it folds nearby, as a random alloy wouldn't. So the slope is divided by that which the same mixture of up to 14 of the nearest would have in the rigid bands. The Fermi level and the edges keep the array's repulsion between those states, except among nearly level ones, whose mean is taken. The optical mass is ne²/ε₀ωp², with ωp unscreened, so a measured plasma edge lies lower by about √ε∞. It has no enhancement by phonons. None of these functionals has the carriers' dynamical screening, which narrows a real doped crystal's gap, and only the hybrid has part of their exchange. The array folds host states near the valence edge onto each other, and the dopant's self-consistent potential mixes them. The scattering potential is the root-mean-square matrix element between those that first become nearly level, about 0.22 eV from the edge and 0.72 Å⁻¹ apart, times the cell's volume. Where a second band is nearly level at the same wavevector, the mean includes the element with it too, which may be zero by symmetry. In the Born approximation the rate of scattering between them goes as its square. It isn't a mobility, and says nothing of scattering between other states. It's left out where the dopant mixes them strongly with further levels.", "known_error": "The masses missed our check against measured plasma energies: for 10 pairs of host and dopant, HSE06's median error was 32%, and the meta-GGAs' 19 to 34%. In HSE06, Mo in In₂O₃ got no mass, and counts as a miss. P in Ge was within 1%, Sn in In₂O₃ about 10% too light, C in GaAs 45% too heavy, and Nb in SrTiO₃ 65% too light. Two labs' masses for Al in ZnO themselves differ by a factor of 1.8. The rise of the absorption edge, or of the Fermi level over the valence edge, missed our check: for 10 donors in oxides and GaN, HSE06's was always above the measured one, by a median of 0.24 eV, or 82%, and the meta-GGAs' by 0.23 to 0.29 eV. It had the right order in 39 of the 41 pairs of one lab's samples that differ by over 0.05 eV. The gap's narrowing by carriers missed our check: for Si in β-Ga₂O₃ and Zn in GaAs, HSE06 gave only about 12% of that inferred from measurements, and the meta-GGAs about 5%. In our tests on F in ZnO and Al in Si, a cutoff of 620 eV with finer grids moved the meta-GGAs' change of gap, Fermi level and mass by at most 1%. For Al in 54 atoms of Si, a finer k-mesh moved HSE06's by 3%, 1% and under 1%. The array's shape matters. For 147 dopants in two shapes of cell, scaled to one concentration, r²SCAN's change of gap differed by a median of 0.012 eV (28% of it), and for one in ten by over 0.04 eV, or more than its own size. Between two shapes of cell, for 120 donors and acceptors in r²SCAN, the dopant's effect on the Fermi level differed by a median of 0.006 eV (2% of its depth), and for one in ten by over 0.04 eV (9%). Its effect on the mass differed by under 4% of the mass for nine in ten.", "HSE06, a screened hybrid": {"k_mesh": "2×2×2, shifted off Γ", "spin": "It was run without spin.", "outcome": "Each dopant gives 1 free hole to the host's valence band, or 1.1×10²¹ cm⁻³.", "undoped_gap_eV": 1.738, "gap_change_eV": -0.063, "conduction_edge": {"shift_eV": 0.086, "weight_kept_percent": 99, "on_the_dopant_percent": 1.9}, "valence_edge": {"shift_eV": 0.148, "weight_kept_percent": 96, "on_the_dopant_percent": 2.1}, "next_valleys": [{"band": "conduction", "at": "L", "from_the_edge_when_undoped_eV": 0.191, "change_eV": -0.007}, {"band": "conduction", "at": "Γ", "from_the_edge_when_undoped_eV": 0.524, "change_eV": -0.017}], "free_holes": {"with_the_dopant": {"fermi_level_below_the_valence_edge_eV": 0.264, "fermi_level_below_the_conduction_edge_eV": 1.94, "optical_mass_in_electron_masses": 0.422, "unscreened_plasma_energy_eV": 1.87}, "undoped_in_a_uniform_background": {"gap_change_eV": 0.01, "fermi_level_below_the_valence_edge_eV": 0.28, "optical_mass_in_electron_masses": 0.431, "unscreened_plasma_energy_eV": 1.85}, "undoped_with_rigid_bands": {"fermi_level_below_the_valence_edge_eV": 0.277, "optical_mass_in_electron_masses": 0.431, "unscreened_plasma_energy_eV": 1.85, "states_at_the_fermi_level_per_eV_cm3": 6.1e+21}}, "band_at_the_fermi_surface": {"slope_over_the_undoped_band's": 1.02, "at_each_pair_of_k_points": [1.03, 1.03, 1.02, 1.02], "with_only_the_seven_nearest_put_down_to_the_array": 1.02, "with_the_array's_own_slowing": 0.97, "weight_kept_percent": 86, "on_the_dopant_percent": 2.9, "mostly_in_its_shell": "p", "on_the_replaced_atom_when_undoped_percent": 0.9}, "scattering_potential_for_holes_eV_ang3": 83.0}, "r²SCAN, a meta-GGA": {"k_mesh": "6×6×6, shifted off Γ", "spin": "It was started with a moment, and lost it.", "outcome": "Each dopant gives 1 free hole to the host's valence band, or 1.1×10²¹ cm⁻³.", "undoped_gap_eV": 1.469, "gap_change_eV": -0.046, "conduction_edge": {"shift_eV": 0.099, "weight_kept_percent": 99, "on_the_dopant_percent": 2.0}, "valence_edge": {"shift_eV": 0.145, "weight_kept_percent": 95, "on_the_dopant_percent": 2.5}, "next_valleys": [{"band": "conduction", "at": "L", "from_the_edge_when_undoped_eV": 0.229, "change_eV": -0.013}, {"band": "conduction", "at": "Γ", "from_the_edge_when_undoped_eV": 0.626, "change_eV": -0.032}], "free_holes": {"with_the_dopant": {"fermi_level_below_the_valence_edge_eV": 0.256, "fermi_level_below_the_conduction_edge_eV": 1.679, "optical_mass_in_electron_masses": 0.431, "unscreened_plasma_energy_eV": 1.85}, "undoped_in_a_uniform_background": {"gap_change_eV": 0.034, "fermi_level_below_the_valence_edge_eV": 0.271, "optical_mass_in_electron_masses": 0.44, "unscreened_plasma_energy_eV": 1.83}, "undoped_with_rigid_bands": {"fermi_level_below_the_valence_edge_eV": 0.272, "optical_mass_in_electron_masses": 0.437, "unscreened_plasma_energy_eV": 1.84, "states_at_the_fermi_level_per_eV_cm3": 6.2e+21}, "rigid_bands'_change_with_spin_orbit_coupling": {"fermi_level's_depth_eV": 0.159, "optical_mass_percent": 29}}, "band_at_the_fermi_surface": {"slope_over_the_undoped_band's": 1.01, "at_each_pair_of_k_points": [1.02, 1.02, 1.01, 1.01], "with_only_the_seven_nearest_put_down_to_the_array": 1.01, "with_the_array's_own_slowing": 0.96, "weight_kept_percent": 84, "on_the_dopant_percent": 3.4, "mostly_in_its_shell": "p", "on_the_replaced_atom_when_undoped_percent": 0.9}, "scattering_potential_for_holes_eV_ang3": 84.0}, "TASK, a meta-GGA made for band gaps": {"k_mesh": "6×6×6, shifted off Γ", "spin": "It was started with a moment, and lost it.", "outcome": "Each dopant gives 1 free hole to the host's valence band, or 1.1×10²¹ cm⁻³.", "undoped_gap_eV": 2.083, "gap_change_eV": -0.059, "conduction_edge": {"shift_eV": 0.104, "weight_kept_percent": 99, "on_the_dopant_percent": 2.0}, "valence_edge": {"shift_eV": 0.163, "weight_kept_percent": 95, "on_the_dopant_percent": 2.6}, "next_valleys": [{"band": "conduction", "at": "L", "from_the_edge_when_undoped_eV": 0.373, "change_eV": -0.025}, {"band": "conduction", "at": "Γ", "from_the_edge_when_undoped_eV": 0.956, "change_eV": -0.051}], "free_holes": {"with_the_dopant": {"fermi_level_below_the_valence_edge_eV": 0.263, "fermi_level_below_the_conduction_edge_eV": 2.286, "optical_mass_in_electron_masses": 0.425, "unscreened_plasma_energy_eV": 1.86}, "undoped_in_a_uniform_background": {"gap_change_eV": 0.039, "fermi_level_below_the_valence_edge_eV": 0.283, "optical_mass_in_electron_masses": 0.432, "unscreened_plasma_energy_eV": 1.85}, "undoped_with_rigid_bands": {"fermi_level_below_the_valence_edge_eV": 0.283, "optical_mass_in_electron_masses": 0.43, "unscreened_plasma_energy_eV": 1.85, "states_at_the_fermi_level_per_eV_cm3": 5.9e+21}}, "band_at_the_fermi_surface": {"slope_over_the_undoped_band's": 1.01, "at_each_pair_of_k_points": [1.02, 1.02, 1.01, 1.01], "with_only_the_seven_nearest_put_down_to_the_array": 1.0, "with_the_array's_own_slowing": 0.95, "weight_kept_percent": 83, "on_the_dopant_percent": 3.7, "mostly_in_its_shell": "p", "on_the_replaced_atom_when_undoped_percent": 0.8}, "scattering_potential_for_holes_eV_ang3": 95.0}, "LAK, a meta-GGA made for gaps and bonding": {"k_mesh": "6×6×6, shifted off Γ", "spin": "It was started with a moment, and lost it.", "outcome": "Each dopant gives 1 free hole to the host's valence band, or 1.1×10²¹ cm⁻³.", "undoped_gap_eV": 1.645, "gap_change_eV": -0.06, "conduction_edge": {"shift_eV": 0.098, "weight_kept_percent": 99, "on_the_dopant_percent": 1.9}, "valence_edge": {"shift_eV": 0.158, "weight_kept_percent": 95, "on_the_dopant_percent": 2.8}, "next_valleys": [{"band": "conduction", "at": "L", "from_the_edge_when_undoped_eV": 0.216, "change_eV": -0.011}, {"band": "conduction", "at": "Γ", "from_the_edge_when_undoped_eV": 0.705, "change_eV": -0.036}], "free_holes": {"with_the_dopant": {"fermi_level_below_the_valence_edge_eV": 0.262, "fermi_level_below_the_conduction_edge_eV": 1.846, "optical_mass_in_electron_masses": 0.435, "unscreened_plasma_energy_eV": 1.84}, "undoped_in_a_uniform_background": {"gap_change_eV": 0.028, "fermi_level_below_the_valence_edge_eV": 0.28, "optical_mass_in_electron_masses": 0.443, "unscreened_plasma_energy_eV": 1.83}, "undoped_with_rigid_bands": {"fermi_level_below_the_valence_edge_eV": 0.281, "optical_mass_in_electron_masses": 0.44, "unscreened_plasma_energy_eV": 1.83, "states_at_the_fermi_level_per_eV_cm3": 6.1e+21}}, "band_at_the_fermi_surface": {"slope_over_the_undoped_band's": 1.01, "at_each_pair_of_k_points": [1.02, 1.02, 1.01, 1.01], "with_only_the_seven_nearest_put_down_to_the_array": 1.0, "with_the_array's_own_slowing": 0.95, "weight_kept_percent": 83, "on_the_dopant_percent": 3.9, "mostly_in_its_shell": "p", "on_the_replaced_atom_when_undoped_percent": 1.0}, "scattering_potential_for_holes_eV_ang3": 92.0}, "agreement": "The methods agree on the number of free carriers. At the undoped lattice the gap narrows in HSE06, r²SCAN, TASK and LAK. Against the rigid bands', the optical mass changes by no more than 8% in HSE06, r²SCAN, TASK and LAK."}, "run_times": ["PBEsol relaxation of a doped cell in VASP, 6 runs (64 atoms): 237 to 568 s each on 8 vCPUs (AMD EPYC, Intel Xeon).", "r²SCAN relaxation of a doped cell in VASP, 2 runs (64 atoms): 355 to 1,852 s each on 32 vCPUs (AMD EPYC).", "r²SCAN relaxation of a doped cell in VASP (32 atoms): 298 s on 8 vCPUs (AMD EPYC).", "r²SCAN bands of the doped cell in VASP (32 atoms): 675 s on 16 vCPUs (Intel Xeon).", "r²SCAN relaxation of a doped cell in VASP (32 atoms): 249 s on 16 vCPUs (Intel Xeon).", "r²SCAN stress of the doped cell in VASP (32 atoms): 847 s on 16 vCPUs (Intel Xeon).", "r²SCAN stress of the undoped cell in VASP (32 atoms): 386 s on 16 vCPUs (AMD EPYC).", "r²SCAN bands of the doped cell in VASP (32 atoms): 680 s on 32 vCPUs (AMD EPYC).", "r²SCAN bands of the undoped cell in VASP (32 atoms): 261 s on 32 vCPUs (AMD EPYC).", "r²SCAN bands of the undoped cell with carriers in a uniform background in VASP (32 atoms): 324 s on 32 vCPUs (AMD EPYC).", "TASK bands of the doped cell in VASP (32 atoms): 479 s on 32 vCPUs (Intel Xeon).", "TASK bands of the undoped cell in VASP (32 atoms): 293 s on 32 vCPUs (Intel Xeon).", "TASK bands of the undoped cell with carriers in a uniform background in VASP (32 atoms): 271 s on 32 vCPUs (AMD EPYC).", "LAK bands of the doped cell in VASP (32 atoms): 542 s on 32 vCPUs (AMD EPYC).", "LAK bands of the undoped cell in VASP (32 atoms): 256 s on 32 vCPUs (Intel Xeon).", "LAK bands of the undoped cell with carriers in a uniform background in VASP (32 atoms): 285 s on 32 vCPUs (AMD EPYC).", "HSE06 bands of the doped cell in VASP (32 atoms): 683 s on 32 vCPUs (AMD EPYC).", "HSE06 bands of the undoped cell in VASP (32 atoms): 535 s on 32 vCPUs (AMD EPYC).", "HSE06 bands of the undoped cell with carriers in a uniform background in VASP (32 atoms): 494 s on 32 vCPUs (AMD EPYC)."]}